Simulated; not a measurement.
{"step": "cod* → cyclo[CCH2CH2CHCHCH2CH2CH]* + H*", "abbreviations": {"cod": "1,5-cyclooctadiene, C8H12"}, "face": "Rh(100)", "about": "Part of a network of reactions for the thermal atomic layer deposition of Rh on itself. The slab was cut from the crystal at rev-vdW-DF2's lattice (a = 3.811 Å), and is 7.6 Å thick, with its lowest 60% of atoms held. In rev-vdW-DF2 its surface energy is 14% above that of the lowest face that was tried, (111). In rev-vdW-DF2's tests of this slab with Cl, CO and an adatom, a finer k-mesh than the energies' moved an energy of adsorption by up to 0.01 eV (0.6%), a wider cell (where the site was the same) by 0.007 eV (0.4%), and more held layers by 0.02 eV (1.1%), where the percentages are of those energies' mean size.", "method": "Plane-wave PAW DFT in our DFT code. rev-vdW-DF2 made the structures and vibrations, from starts that learned potentials proposed, and r²SCAN+rVV10, optB88-vdW and RPBE are single points on those structures. optB88-vdW is close kin to rev-vdW-DF2, so their agreement shows little, and RPBE has no dispersion, so it binds large fragments too weakly. A star marks what is adsorbed. Each fragment is alone in its cell on a clean face, where a film that grows is crowded and rough. Energies are electronic, with no zero-point energy unless they say so. The slab is Rh80, with its lowest 48 atoms held, in a cell of 1.16 nm² by 25 Å, with a dipole correction. Its k-mesh is 2×2 shifted for structures and 3×3 for energies, which are extrapolated from a Gaussian smearing of 0.2 eV. Each energy had a search for lower electronic states. rev-vdW-DF2's also tested for a magnet, and the other methods have spin only where it found one. Wavenumbers are with the slab held still, so by the reduced mass the stretch of a bond to one of its atoms is too low, by up to about half where that atom is much the lighter. Reactants and products are each at their lowest found, and apart, from runs that aren't among those timed here. Free molecules and solids were relaxed in rev-vdW-DF2 too, in cells and meshes of their own, and each method has one cutoff for them and the slab. Atoms count as bonded within 1.22 times the sum of their covalent radii plus 0.1 Å, and hollows of different stacking aren't told apart.", "search": "The learned potential PET-MAD began 18 scans and 40 guesses with the bonds half made, and refined the lowest, which it also tried at 24 other places. Another learned potential climbed from 32 copies of the lowest tops. DFT tried 4 of the lowest paths, and a lower one may exist. Moves between sites and conformers are taken to be faster than the step. One calculator jumped between all these structures, which is the likely cause of any warning on its trajectory's energy.", "known_errors": ["Against 15 barriers of small molecules on Ru, Rh, Ir and NiAl, derived from measurements (three are those of functionals that match molecular beams, one of them RPBE), the mean absolute error was 0.41 eV (46% of the mean size) in rev-vdW-DF2, 0.50 (55%) in r²SCAN+rVV10, 0.35 (39%) in optB88-vdW and 0.16 (18%) in RPBE. On average rev-vdW-DF2 put the 7 from the gas 0.56 eV (77%) too low, the 5 splittings on the surface 0.29 eV (31%) too low and the 3 recombinations 0.28 eV (22%) too high. In rev-vdW-DF2, 29 differences between them of over 0.2 eV (0.87 on average) were 58% off, and 86% had the right sign. So rev-vdW-DF2 missed our pass mark (0.2 eV and 25%, with differences under 50% off and 85% right in sign). RPBE met it. Trends between faces are barely tested. No measured case had a halogen, a precursor or a large ligand, or was on Mo or a silicide.", "A random 162 steps were searched again on PET-MAD alone, about three times as hard and from another seed. In rev-vdW-DF2 its top was over 0.1 eV lower (about 14% of a typical barrier) in 24, and that much higher in 11. Only 10 of the lower ones were converged saddles that lead to the products, and those were at most 0.5 eV lower.", "As a test of the program alone, VASP made r²SCAN+rVV10 single points on the same structures for 1099 steps of smaller fragments without spin. Its barriers differed from our DFT code's by a mean 0.004 eV (0.6% of their mean size), and by at most 0.03."], "outcome": "The top is a saddle that was converged on DFT's forces, with a negative curvature along its mode. DFT relaxations from its two sides gave the structures before and after it. Those could stop at 0.05 eV/Å, so either may be a shelf and no true minimum.", "top_above_the_reactants_eV": {"rev-vdW-DF2": 0.37, "r²SCAN+rVV10": 0.25, "optB88-vdW": 0.53, "RPBE": 0.58, "range": "0.33 eV, 76% of their mean size (0.28 eV without RPBE)"}, "top_above_the_free_molecule_eV": {"rev-vdW-DF2": -1.99, "r²SCAN+rVV10": -2.56, "optB88-vdW": -1.75, "RPBE": 0.28, "range": "2.84 eV, 173% of their mean size (0.81 eV without RPBE)", "signs": "differ, but only by RPBE's"}, "reaction_energy_eV": {"rev-vdW-DF2": -0.37, "r²SCAN+rVV10": -0.52, "optB88-vdW": -0.24, "RPBE": -0.18, "range": "0.34 eV, 104% of their mean size (0.28 eV without RPBE)", "signs": "agree"}, "rates": {"about": "By transition-state theory, at kT/h over the highest in free energy of the top and the two sides, with no tunnelling, diffusion or count of equivalent paths. Where two fragments meet, a constant is per site, and is to be multiplied by both coverages. The adsorbate's atoms vibrate harmonically on a rigid slab, with imaginary modes and those under 50 cm⁻¹ raised to that, which understates the entropy of what is loosely bound.", "°C": [200, 300, 400], "forward": {"rev-vdW-DF2_zero_point_change_to_the_top_eV": -0.18, "rev-vdW-DF2_prefactor_over_the_top_at_300_°C_per_s": "3.5e+12", "log10_rate_constant_per_s": {"rev-vdW-DF2": [10.5, 10.9, 11.1], "r²SCAN+rVV10": [11.7, 11.9, 12.0], "optB88-vdW": [8.7, 9.4, 9.9], "RPBE": [8.2, 9.0, 9.5], "range": [3.5, 2.9, 2.5], "range_without_RPBE": [3.0, 2.5, 2.1]}}, "backward": {"rev-vdW-DF2_zero_point_change_to_the_top_eV": -0.02, "rev-vdW-DF2_prefactor_over_the_top_at_300_°C_per_s": "7.0e+12", "log10_rate_constant_per_s": {"rev-vdW-DF2": [5.1, 6.5, 7.5], "r²SCAN+rVV10": [4.7, 6.1, 7.2], "optB88-vdW": [4.8, 6.3, 7.3], "RPBE": [4.9, 6.3, 7.3], "range": [0.4, 0.4, 0.3], "range_without_RPBE": [0.4, 0.4, 0.3]}}, "from_the_gas": {"about": "Of an ideal gas that is trapped at every collision, and then either leaves or takes this step, on 15 sites a nm².", "collisions_per_site_and_s_at_10_Pa": [7800.0, 7100.0, 6500.0], "log10_chance_per_collision": {"rev-vdW-DF2": [0.0, 0.0, 0.0], "r²SCAN+rVV10": [0.0, 0.0, 0.0], "optB88-vdW": [0.0, 0.0, 0.0], "RPBE": [-6.4, -6.2, -6.1], "range": [6.4, 6.2, 6.1], "range_without_RPBE": [0.0, 0.0, 0.0]}}}, "in_rev-vdW-DF2": {"apart": {"cod*": "C to 1 Rh (×4)", "cyclo[CCH2CH2CHCHCH2CH2CH]*": "C to 2 Rh (×3); H to 1 Rh; C to 1 Rh", "H*": "H to 2 Rh"}, "along_the_path": {"before": {"eV_against_the_top_on_the_structures_mesh": -0.14, "parting_C1–H2_Å": 1.16, "bonded": "C to 2 Rh (×3); H to 1 Rh (×3); C to 1 Rh"}, "top": {"eV_against_the_top_on_the_structures_mesh": 0.0, "parting_C1–H2_Å": 1.48, "bonded": "C to 2 Rh (×2); H to 1 Rh (×2); C to 1 Rh (×2)"}, "after": {"eV_against_the_top_on_the_structures_mesh": -0.5, "parting_C1–H2_Å": 2.96, "bonded": "C to 2 Rh (×2); H to 2 Rh; H to 1 Rh; C to 1 Rh (×2)"}}, "at_the_top": {"bonds_to_the_slab_Å": {"C1–Rh(s)": [2.09, 2.14], "H2–Rh(s)": [1.69], "C3–Rh(s)": [2.15, 2.29], "H4–Rh(s)": [1.89], "C11–Rh(s)": [2.16], "C13–Rh(s)": [2.13]}, "own_bonds_Å": {"C1–C3": 1.46, "C3–H4": 1.17, "C3–C5": 1.51, "C5–C8": 1.54, "C8–C11": 1.54, "C11–C13": 1.48, "C13–C15": 1.52, "C1–C18": 1.52, "C15–C18": 1.54}, "bader_charge_e": -0.33, "bader_charges_e": {"C1": -0.2, "C3": -0.16, "C5": 0.05, "C8": 0.05, "C11": -0.12, "C13": -0.1, "C15": 0.03, "C18": 0.05}, "work_function_eV": {"clean": 5.37, "with_it": 4.31}, "d_band_centre_of_the_bonded_atoms_when_clean_eV": -1.69, "largest_move_of_a_slab_atom_Å": 0.34, "wavenumbers_cm-1": "794i 68 105 133 152 181 229 268 306 318 346 408 436 519 523 646 652 676 722 777 798 814 851 867 921 959 978 989 1015 1058 1092 1114 1122 1156 1166 1185 1211 1239 1248 1260 1292 1304 1309 1316 1391 1415 1423 1445 1596 2188 2550 2768 2866 2897 2900 2933 2938 2949 2972 2980", "structure_Å": "C1 0.00 0.00 1.74; H2 -0.79 1.21 1.39; C3 -1.07 -0.99 1.84; H4 -2.11 -0.51 1.64; C5 -1.12 -1.98 2.98; H6 -1.46 -1.48 3.90; H7 -1.89 -2.73 2.73; C8 0.23 -2.68 3.20; H9 0.05 -3.74 3.42; H10 0.74 -2.27 4.09; C11 1.20 -2.60 2.01; H12 1.53 -3.65 1.74; C13 2.41 -1.75 2.07; H14 3.34 -2.29 2.32; C15 2.33 -0.41 2.80; H16 2.75 -0.53 3.82; H17 3.02 0.31 2.30; C18 0.93 0.23 2.92; H19 0.43 -0.12 3.84; H20 1.07 1.32 3.04; Rh(s) 0.31 1.26 0.11; Rh(s) 0.35 -1.55 0.32; Rh(s) -2.42 -1.47 0.05; Rh(s) 3.01 -1.46 0.04"}}, "notes": ["No barrier was sought between the gas and its adsorbed state."], "run_times": ["a search for a fragment's poses with the learned potential PET-MAD (100 atoms): 699 s on 16 vCPUs (AMD EPYC).", "a search for a step's saddles with the learned potential PET-MAD (100 atoms): 828 s on 16 vCPUs (AMD EPYC).", "rev-vdW-DF2 search for a saddle and its ends in our DFT code, with the learned potential PET-MAD choosing the steps, 2 runs (100 atoms): 476 to 1,194 s each on 16 vCPUs (AMD EPYC).", "rev-vdW-DF2 relaxation of a slab in our DFT code (80 atoms): 67 s on 16 vCPUs (Intel Xeon).", "rev-vdW-DF2 single point on a slab in our DFT code, with a search for lower electronic states, 3 runs (80 to 100 atoms): 36 to 543 s each on 16 vCPUs (AMD EPYC).", "r²SCAN+rVV10 single point on a slab in our DFT code, with a search for lower electronic states, 2 runs (80 to 100 atoms): 157 to 323 s each on 16 vCPUs (AMD EPYC, Intel Xeon).", "optB88-vdW single point on a slab in our DFT code, with a search for lower electronic states, 2 runs (80 to 100 atoms): 129 to 139 s each on 16 vCPUs (AMD EPYC, Intel Xeon).", "RPBE single point on a slab in our DFT code, with a search for lower electronic states, 2 runs (80 to 100 atoms): 149 to 153 s each on 16 vCPUs (Intel Xeon).", "searches for saddles and their ends with a learned potential, and not DFT (100 atoms): 16 s on one shared H100.", "rev-vdW-DF2 force constants of an adsorbate by finite differences in our DFT code, 4 runs (100 atoms): 580 to 2,356 s each on 16 vCPUs (AMD EPYC, Intel Xeon)."]}